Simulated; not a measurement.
{"formula": "Hf2Co2Ir2GaAl", "space_group": "P-4m2", "property": "Mössbauer parameters", "of": {"nucleus": "193Ir"}, "method": {"name": "r²SCAN", "program": "dft", "known_error": "These runs use the DFT code's usual PAW data, as the ground state did."}, "notes": ["The hyperfine field rests on the calculated magnetic order, leaves out its orbital and dipolar parts, which can be as large, and isn't given as a value. It has hardly been tested at this nucleus, and may be several times off.", "Spin–orbit coupling is left out, which can move the gradients at and beside Hf and Ir. In our tests it moved some heavy elements' by next to nothing, and Bi's in Bi₂Se₃ by over half.", "The gradients are those of the magnetic state, whose order, uneven filling of the orbitals or slight distortion can give a site a gradient or an asymmetry that the structure's symmetry forbids.", "The remaining notes are on the crystal's structure and ground state.", "r²SCAN can give a metal moments that are too large, or that the real one lacks, and can choose the wrong order."], "structure": {"cell": {"a": 4.378, "c": 6.197}, "sites": [["Hf", "1a", 0, 0, 0], ["Hf", "1c", 0.5, 0.5, 0.5], ["Co", "2g", 0, 0.5, 0.2505], ["Ir", "2g", 0, 0.5, 0.7469], ["Ga", "1b", 0.5, 0.5, 0], ["Al", "1d", 0, 0, 0.5]], "relaxed_in": "r²SCAN", "starting_structure": "a calculated one from the Open Quantum Materials Database"}, "values": {"sites": {"Ir": {"isomer_shift_mm_per_s": 1.0, "quadrupole_splitting_mm_per_s": 0.23, "Vzz_1e21_V_per_m2": 1.5, "asymmetry": 0.08, "Vzz_axis": "at right angles to c", "contact_hyperfine_field_T": null}}}, "ground_state": {"method": "r²SCAN", "program": "dft", "energy_above_hull_meV_per_atom": 0, "magnetic_order": "antiferromagnetic"}, "notes_on_the_results": {"notes": ["The parameters are for atoms at rest. Velocities are for the γ ray of 73 keV. The splitting has the sign of eQVzz, for the ground level's tabulated quadrupole moment Q of +751 mb (Stone, IAEA, INDC(NDS)-0833, 2021).", "At Ir, a coarser mesh of k-points changes the quadrupole splitting by 0.02 mm/s.", "At Ir the calculation gives a contact hyperfine field of size 26.7 T.", "By Löwdin's projections in the DFT code, Ir's d orbitals hold 8.05 electrons, and dxy + dx²−y² − (dxz + dyz)/2 − dz² is +0.01, with z along the axis of Vzz. These counts move charge from anions to cations, so they compare only between sites with like neighbours, and to about 0.03 electron. A positive imbalance makes Vzz more positive, but uneven p orbitals, which aren't counted, often outweigh it.", "The isomer shift is against Ir metal, from the density at the nucleus by a straight line that is fitted to the measured shifts of 7 sites. So few sites make the known error itself unsure, and five of them are complex ions, which we calculated in salts of our own choice."]}, "run_times": {"this_property": ["r²SCAN single point with electric field gradients (8 atoms, 3,380 k-points, spin-polarised): 3.4 min on 16 vCPUs (Intel Xeon).", "r²SCAN single point with electric field gradients on a coarser k-mesh as a check (8 atoms, 1,694 k-points, spin-polarised): 9.8 min on 4 vCPUs (Intel Xeon).", "r²SCAN single point (8 atoms, 720 k-points, spin-polarised): 68 s on 16 vCPUs (AMD EPYC).", "Together these used 1.9 vCPU-hours."]}}